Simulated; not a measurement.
{"formula": "Sr5IrAu", "space_group": "C2/c", "property": "electric field gradients and quadrupole couplings", "method": {"name": "r²SCAN", "program": "dft", "known_error": "These runs use's own PAW data, which differ from the ground state's."}, "notes": ["The gradients are for atoms at rest. Vzz is the tensor's principal value of largest size. A coupling is the size of eQVzz/h, for the isotope's tabulated quadrupole moment Q (Stone, IAEA, INDC(NDS)-0833, 2021). A site's number counts its element's sites in the structure's order.", "Spin–orbit coupling is left out, which can move the gradients at and beside Ir and Au. In our tests it moved some heavy elements' by next to nothing, and Bi's in Bi₂Se₃ by over half."], "caution": "Some of these results are doubtful; see the notes after them.", "values": {"sites": {"Sr1": {"Vzz_1e21_V_per_m2": 6.01, "asymmetry": 0.9, "isotope": "87Sr", "quadrupole_coupling_size_MHz": 44.3, "highest_NQR_line_MHz": 6.88}, "Sr2": {"Vzz_1e21_V_per_m2": -5.49, "asymmetry": 0.46, "isotope": "87Sr", "quadrupole_coupling_size_MHz": 40.5, "highest_NQR_line_MHz": 6.64}, "Sr3": {"Vzz_1e21_V_per_m2": -7.18, "asymmetry": 0.15, "isotope": "87Sr", "quadrupole_coupling_size_MHz": 53.0, "highest_NQR_line_MHz": 8.81}, "Ir": {"Vzz_1e21_V_per_m2": 3.77, "asymmetry": 0.96, "isotope": "191Ir", "quadrupole_coupling_size_MHz": 74.4, "highest_NQR_line_MHz": 42.6}, "Au": {"Vzz_1e21_V_per_m2": 7.25, "asymmetry": 0.61, "Vzz_axis": "towards a neighbouring Sr", "isotope": "197Au", "quadrupole_coupling_size_MHz": 95.9, "highest_NQR_line_MHz": 50.9}}}, "structure": {"cell": {"a": 13.048, "b": 9.274, "c": 10.929, "beta": 113.69}, "sites": [["Sr", "4e", 0, 0.0962, 0.25], ["Sr", "8f", 0.0396, 0.3025, 0.963], ["Sr", "8f", 0.2406, 0.0598, 0.6383], ["Ir", "4a", 0, 0, 0], ["Au", "4e", 0, 0.4417, 0.25]], "relaxed_in": "r²SCAN", "starting_structure": "a calculated one from the Alexandria database"}, "ground_state": {"method": "r²SCAN", "program": "dft", "energy_above_hull_meV_per_atom": 63, "magnetic_order": "none"}, "notes_on_the_results": {"notes": ["By Löwdin's projections in the DFT code, Au's d orbitals hold 9.71 electrons, and dxy + dx²−y² − (dxz + dyz)/2 − dz² is +0.02, with z along the axis of Vzz. These counts move charge from anions to cations, so they compare only between sites with like neighbours, and to about 0.03 electron. A positive imbalance makes Vzz more positive, but uneven p orbitals, which aren't counted, often outweigh it.", "The gradient at Au is less sure than the known error says. Those of linear gold(I) were 11 to 38% too small, and those of square-planar gold(III) up to 1.9 mm/s off, most of all where the measured one is near zero.", "The gradient at Ir is less sure than the known error says.", "At Sr1, Sr2, Sr3 and Ir, a coarser mesh of k-points may change the gradient by up to a quarter, or by 0.04 × 10²¹ V/m² where it is small.", "Where the asymmetry is near 1, Vzz's sign and axis say little."]}, "run_times": {"this_property": ["r²SCAN single point with electric field gradients (14 atoms, 320 k-points): 2.5 min on 16 vCPUs (Intel Xeon).", "r²SCAN single point with electric field gradients on a coarser k-mesh as a check (14 atoms, 144 k-points): 2.0 min on 4 vCPUs (Intel Xeon).", "r²SCAN single point (14 atoms, 144 k-points): 30 s on 16 vCPUs (AMD EPYC).", "Together these used 56 vCPU-minutes."]}}